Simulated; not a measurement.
{"formula": "LaMnSbO", "space_group": "P4/nmm", "property": "surface energy and band edges", "of": {"face": "(1 0 1)", "termination": "Sb, with MnO at 0.69 Å beneath it as cut"}, "method": {"name": "r²SCAN on a slab, with HSE06 for the band edges that are marked so", "program": "dft", "known_error": "Magnets with a gap are untested, and on ten faces of other crystals ionisation energies were on average 0.8 eV too low in r²SCAN and 0.4 eV off in HSE06, and up to 1.7 and 1.1 too low."}, "notes": ["The slab was started in the crystal's magnetic order, and no other was tried at the face.", "The band edges are the crystal's own, and leave out the face's states in the gap.", "The moments are sizes, for each element's outermost atoms, however deep those lie. Each is within a sphere whose radius is about 0.4 of its atom's shortest bond, so a change in that bond at the face changes the value by that alone.", "The cut breaks 9.0 La–Sb (3.58 Å), 4.5 La–O (2.41 Å) and 4.5 Mn–Sb (2.73 Å) bonds per nm², besides 4.5 La–La (3.77 Å) and 4.5 Mn–Mn (3.00 Å) contacts, for the two new faces together.", "The slab's atoms weren't shaken in DFT, so any distortion that orders the orbitals at the face may have been missed. In our tests with a U on six faces whose ions have a choice of orbitals, shaking lowered two surface energies, by 12 and 23%.", "The slab is bare and stoichiometric. A learned potential (PET-OMat) chose its cut and starting positions, from which r²SCAN relaxed it, with its middle held. A reconstruction may have been missed.", "The values leave out spin–orbit coupling.", "The remaining notes are on the crystal's structure and ground state.", "r²SCAN can choose the wrong magnetic order, or give one to a crystal that really has none."], "caution": "The crystal's structure or ground state is in some doubt; see the notes after the results.", "values": {"surface_energy_J_per_m2": 0.89, "ionisation_energy_eV": 4.58, "electron_affinity_eV": 3.86, "ionisation_energy_hse06_eV": 4.93, "electron_affinity_hse06_eV": 3.7, "gap_at_face_eV": 0.21, "filled_surface_states_above_valence_top_eV": 0.52, "tensile_surface_stress_averaged_over_directions_N_per_m": 0.5, "outer_atoms_move_out_from_slab_middle_A": {"Sb": 0.15}, "moment_within_spheres_of_topmost_atoms_μB": {"Mn": 4.14}, "their_moment_within_spheres_in_the_crystal_μB": {"Mn": 4.07}}, "structure": {"origin_choice": 2, "cell": {"a": 4.246, "c": 9.614}, "sites": [["La", "2c", 0.25, 0.25, 0.3812], ["Mn", "2a", 0.75, 0.25, 0], ["Sb", "2c", 0.25, 0.25, 0.8221], ["O", "2b", 0.75, 0.25, 0.5]], "relaxed_in": "r²SCAN", "starting_structure": "a calculated one from the Materials Project", "slab": {"atoms": 40, "thickness_A": 19.4, "surface_cell": {"a": 4.25, "b": 10.51, "gamma": 90.0}}}, "ground_state": {"method": "r²SCAN", "program": "dft", "energy_above_hull_meV_per_atom": 0, "magnetic_order": "antiferromagnetic"}, "notes_on_the_results": {"notes": ["Another cut of this face gives 0.83 J/m².", "The remaining notes are on the crystal's structure and ground state.", "Without a U, the gap in r²SCAN of a compound with moments on an open d shell can be several times too narrow."]}, "run_times": {"this_property": ["The learned potential PET-OMat, first guess at the structure, which DFT may not use (8 atoms): 9 s on 4 vCPUs (AMD EPYC).", "The learned potential PET-OMat, screening and relaxations of candidate slabs, 4 runs (at most 96 atoms): from 25 s (1 face) to 3.0 min (12 faces) on 16 vCPUs, summing to 4.9 min.", "r²SCAN single point, 11 runs (spin-polarised): from 26 s (24 atoms, 8 k-points, cell with vacuum) to 3.1 min (24 atoms, 169 k-points, cell with vacuum) on 16 vCPUs (AMD EPYC), summing to 12 min.", "r²SCAN single point, 4 runs (spin-polarised): from 26 s (8 atoms, 196 k-points) to 70 s (24 atoms, 8 k-points, cell with vacuum) on 4 vCPUs (AMD EPYC), summing to 2.7 min.", "r²SCAN relaxation in a fixed cell, 6 runs (18 k-points, spin-polarised, cell with vacuum): from 77 s (40 atoms, 6 steps) to 2.2 min (40 atoms, 5 steps) on 16 vCPUs (AMD EPYC), summing to 9.8 min.", "r²SCAN single point with band energies, 3 runs (40 atoms, 21 k-points, bands at 21 k-points, spin-polarised, cell with vacuum): 2.4 to 2.9 min each on 16 vCPUs (AMD EPYC), summing to 7.8 min.", "r²SCAN single point with band energies, 2 runs (8 atoms, bands at 1 k-point, spin-polarised): 15 s (75 k-points) and 20 s (147 k-points) on 4 vCPUs (AMD EPYC).", "HSE06 single point with band energies (8 atoms, 75 k-points, bands at 3 k-points, spin-polarised): 49 s on 16 vCPUs (AMD EPYC).", "HSE06 single point, 4 runs (spin-polarised, cell with vacuum): from 2.3 min (24 atoms, 8 k-points) to 3.0 min (32 atoms, 6 k-points) on 16 vCPUs (AMD EPYC), summing to 11 min.", "r²SCAN relaxation in a fixed cell, 2 runs (12 k-points, spin-polarised, cell with vacuum): 68 s (32 atoms, 6 steps) and 1.9 min (48 atoms, 5 steps) on 16 vCPUs (AMD EPYC).", "r²SCAN single point, 3 runs (spin-polarised, cell with vacuum): from 22 s (32 atoms, 6 k-points) to 88 s (48 atoms, 15 k-points) on 16 vCPUs (AMD EPYC), summing to 2.7 min.", "r²SCAN single point (8 atoms, 180 k-points, spin-polarised): 37 s on 4 vCPUs (AMD EPYC).", "r²SCAN single point with band energies (48 atoms, 15 k-points, bands at 17 k-points, spin-polarised, cell with vacuum): 2.4 min on 16 vCPUs (AMD EPYC).", "Together these used 15 vCPU-hours.", "These runs were for 5 cuts of its faces together."]}}